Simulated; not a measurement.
{"formula": "Cs2S2O6", "space_group": "P6_3mc", "property": "Raman spectrum", "method": {"name": "harmonic modes at Γ, from force constants, Born charges and Raman tensors by perturbation theory in r²SCAN, with Placzek's formula for a powder's areas at 532 nm and 300 K, off resonance", "program": "The DFT code, with our own scripts for the modes, their symmetries and their areas", "known_error": "In our tests on 40 insulators, half of 110 measured Raman lines were met within 1.4%, and nine in ten within 7%; the line of largest area was the one that is measured strongest in 8 of 10 crystals (whose spectra we took from memory), and no efficiency was set against a measured one."}, "notes": ["Strongest means of largest area. Widths aren't calculated, and a narrow line may stand taller.", "Only a few kinds of bond are examined in naming a mode's motion, so it may also stretch others.", "Stability away from Γ wasn't calculated.", "The remaining notes are on the crystal's structure and ground state.", "The gap in r²SCAN is typically 20 to 30% too narrow, by our tests."], "structure": {"cell": {"a": 6.349, "c": 11.672}, "sites": [["Cs", "2a", 0, 0, 0], ["Cs", "2b", "1/3", "2/3", 0.2395], ["S", "2b", "1/3", "2/3", 0.7207], ["S", "2b", "1/3", "2/3", 0.9053], ["O", "6c", 0.2044, 0.7956, 0.6909], ["O", "6c", 0.4619, 0.5381, 0.9376]], "relaxed_in": "r²SCAN", "starting_structure": "a measured one from the Crystallography Open Database"}, "values": {"lines_allowed_by_symmetry": 26, "strongest_line_cm-1": 267, "strongest_line_percent_of_area": 33, "strongest_line_efficiency_1e-9_per_cm_per_sr": 88, "total_efficiency_1e-9_per_cm_per_sr": 260, "lines": [{"frequency_cm-1": 35, "symmetry": "E2", "area_percent_of_strongest": null, "kinetic_energy_and_motion": "Cs 61%, O 24%"}, {"frequency_cm-1": 39, "symmetry": "E2", "area_percent_of_strongest": null, "kinetic_energy_and_motion": "Cs 62%, O 29%"}, {"frequency_cm-1": 50, "symmetry": "E1", "area_percent_of_strongest": 2, "kinetic_energy_and_motion": "Cs 59%, O 33%"}, {"frequency_cm-1": 50, "symmetry": "A1", "area_percent_of_strongest": 7, "kinetic_energy_and_motion": "Cs 98%"}, {"frequency_cm-1": 63, "symmetry": "A1", "area_percent_of_strongest": 1, "kinetic_energy_and_motion": "Cs 40%, O 36%, S 24%; shifts SO₃ groups"}, {"frequency_cm-1": 80, "symmetry": "E2", "area_percent_of_strongest": 10, "kinetic_energy_and_motion": "O 50%, Cs 37%"}, {"frequency_cm-1": 81, "symmetry": "E1", "area_percent_of_strongest": 6, "kinetic_energy_and_motion": "O 49%, Cs 39%"}, {"frequency_cm-1": 97, "symmetry": "E1", "area_percent_of_strongest": 1, "kinetic_energy_and_motion": "Cs 40%, O 38%, S 22%; shifts SO₃ groups"}, {"frequency_cm-1": 97, "symmetry": "E2", "area_percent_of_strongest": 8, "kinetic_energy_and_motion": "Cs 39%, O 39%, S 22%; shifts SO₃ groups"}, {"frequency_cm-1": 194, "symmetry": "E1", "area_percent_of_strongest": "<1", "kinetic_energy_and_motion": "O 96%; turns SO₃ groups"}, {"frequency_cm-1": 197, "symmetry": "E2", "area_percent_of_strongest": 2, "kinetic_energy_and_motion": "O 96%; turns SO₃ groups"}, {"frequency_cm-1": 267, "symmetry": "A1", "area_percent_of_strongest": 100, "kinetic_energy_and_motion": "O 76%, S 24%; shifts SO₃ groups"}, {"frequency_cm-1": 311, "symmetry": "E2", "area_percent_of_strongest": 1, "kinetic_energy_and_motion": "O 87%; turns SO₃ groups"}, {"frequency_cm-1": 313, "symmetry": "E1", "area_percent_of_strongest": 46, "kinetic_energy_and_motion": "O 87%; turns SO₃ groups"}, {"frequency_cm-1": 505, "symmetry": "E1", "area_percent_of_strongest": "<1", "kinetic_energy_and_motion": "O 85%; bends SO₃ groups"}, {"frequency_cm-1": 506, "symmetry": "E2", "area_percent_of_strongest": "<1", "kinetic_energy_and_motion": "O 86%; bends SO₃ groups"}, {"frequency_cm-1": 536, "symmetry": "E2", "area_percent_of_strongest": 15, "kinetic_energy_and_motion": "O 77%, S 23%; bends SO₃ groups"}, {"frequency_cm-1": 537, "symmetry": "E1", "area_percent_of_strongest": 1, "kinetic_energy_and_motion": "O 77%, S 23%; bends SO₃ groups"}, {"frequency_cm-1": 551, "symmetry": "A1", "area_percent_of_strongest": "<1", "kinetic_energy_and_motion": "S 54%, O 46%; bends SO₃ groups"}, {"frequency_cm-1": 688, "symmetry": "A1", "area_percent_of_strongest": 26, "kinetic_energy_and_motion": "S 54%, O 46%; bends SO₃ groups"}, {"frequency_cm-1": 978, "symmetry": "A1", "area_percent_of_strongest": "<1", "kinetic_energy_and_motion": "O 94%; stretches S–O symmetrically"}, {"frequency_cm-1": 1083, "symmetry": "A1", "area_percent_of_strongest": 56, "kinetic_energy_and_motion": "O 78%, S 22%; stretches S–O symmetrically"}, {"frequency_cm-1": 1202, "symmetry": "E2", "area_percent_of_strongest": 7, "kinetic_energy_and_motion": "O 55%, S 45%; stretches S–O antisymmetrically"}, {"frequency_cm-1": 1210, "symmetry": "E1", "area_percent_of_strongest": 7, "kinetic_energy_and_motion": "O 55%, S 45%; stretches S–O antisymmetrically"}, {"frequency_cm-1": 1225, "symmetry": "E1", "area_percent_of_strongest": 3, "kinetic_energy_and_motion": "O 56%, S 44%; stretches S–O antisymmetrically"}, {"frequency_cm-1": 1232, "symmetry": "E2", "area_percent_of_strongest": "<1", "kinetic_energy_and_motion": "O 56%, S 44%; stretches S–O antisymmetrically"}], "optical_modes_by_where_symmetry_allows_them": {"Raman": "10E2", "Raman and infrared": "7A1 + 9E1", "neither Raman nor infrared": "2A2 + 8B1 + 2B2"}, "mean_electronic_permittivity": 2.33}, "ground_state": {"method": "r²SCAN", "program": "dft", "energy_above_hull_meV_per_atom": 18, "magnetic_order": "none"}, "notes_on_the_results": {"notes": ["Its lines under 50 cm⁻¹ aren't counted among the strongest, in the shares or in the efficiencies. They lie close to the laser's own line, and their areas go nearly as the inverse square of an unsure frequency. As calculated, and in percent of the strongest line above 50 cm⁻¹, those areas are 5 at 35 and 6 at 39 cm⁻¹.", "In the vibration at 267 cm⁻¹, with the largest move of an atom taken as 0.1 Å, the first-order changes of length include +0.14 Å for S–S (2.15 Å long) and −0.10 to +0.08 Å for Cs–O (3.16 to 3.80 Å long, and changing most at 3.80).", "For the three strongest lines above 50 cm⁻¹, the sites with at least 15% of the kinetic energy are: O2 (39%) and O1 (37%) in the A1 line at 267 cm⁻¹; O1 (39%) and O2 (39%) in the A1 line at 1083 cm⁻¹; O1 (46%) and O2 (41%) in the E1 line at 313 cm⁻¹. An element's sites are numbered in the structure's order.", "Polar modes are given at their transverse frequencies, with only the Raman area that is scattered within about 15 cm⁻¹ of those. Their longitudinal and oblique waves scatter at other frequencies, up to 1270 cm⁻¹, and are left out of the lines, the total and the shares."]}, "run_times": {"this_property": ["r²SCAN DFPT Γ-point phonons, permittivity and Born charges with their ground state (20 atoms, 32 k-points, further k-points of its own for the field's response): 44 s on 16 vCPUs (AMD EPYC).", "r²SCAN DFPT Raman tensors and χ⁽²⁾ with their ground state (20 atoms, 18 k-points, further k-points of its own for the field's response): 5 s on one H100 GPU.", "Together these used 12 vCPU-minutes and 5 s of an H100."]}}